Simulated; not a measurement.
{"formula": "Cs2PuO5", "space_group": "P4/mmm", "property": "electric field gradients and quadrupole couplings", "method": {"name": "r²SCAN+rVV10", "program": "dft", "known_error": "In our tests on 74 crystals, 83 quadrupole couplings of various elements lay typically 10% from the measured ones, and within 25% four times in five, though small ones can be far off."}, "notes": ["The gradients are for atoms at rest. Vzz is the tensor's principal value of largest size. A coupling is the size of eQVzz/h, for the isotope's tabulated quadrupole moment Q (Stone, IAEA, INDC(NDS)-0833, 2021). A site's number counts its element's sites in the structure's order.", "Spin–orbit coupling is left out, which can move the gradients at and beside Pu. In our tests it moved some heavy elements' by next to nothing, and Bi's in Bi₂Se₃ by over half.", "The remaining notes are on the crystal's structure and ground state.", "Another structure of this formula, one from Alexandria in space group P4/mmm too, with much the same sites, lies 9 meV per atom below the crystal.", "The ground state's two gaps alone don't show whether spin–orbit coupling has inverted the bands.", "Where empty 5f levels set the gap, that in r²SCAN+rVV10 can be far narrower than a hybrid functional's, and we haven't tested it against measurement.", "With spin–orbit coupling a gap in r²SCAN+rVV10 is usually too narrow, unless the bands are inverted, so it needn't be nearer the real one than the gap without."], "structure": {"cell": {"a": 6.57, "c": 4.312}, "sites": [["Cs", "2e", 0, 0.5, 0.5], ["Pu", "1a", 0, 0, 0], ["O", "1b", 0, 0, 0.5], ["O", "4j", 0.2008, 0.2008, 0]], "relaxed_in": "r²SCAN+rVV10", "starting_structure": "a calculated one from the Alexandria database"}, "values": {"sites": {"Cs": {"Vzz_1e21_V_per_m2": 10.8, "asymmetry": 0.68, "isotope": "133Cs", "quadrupole_coupling_size_MHz": 0.899, "highest_NQR_line_MHz": 0.183}, "Pu": {"Vzz_1e21_V_per_m2": null}, "O1": {"Vzz_1e21_V_per_m2": 5.36, "asymmetry": 0.0, "Vzz_axis": "along c (towards a neighbouring Pu)", "isotope": "17O", "quadrupole_coupling_size_MHz": 3.32, "highest_NQR_line_MHz": 0.996}, "O2": {"Vzz_1e21_V_per_m2": 5.38, "asymmetry": 0.28, "Vzz_axis": "at right angles to c (towards a neighbouring Pu)", "isotope": "17O", "quadrupole_coupling_size_MHz": 3.33, "highest_NQR_line_MHz": 0.984}}}, "ground_state": {"method": "r²SCAN+rVV10", "program": "dft", "energy_above_hull_meV_per_atom": 96, "magnetic_order": "none"}, "notes_on_the_results": {"notes": ["In 10²¹ V/m², Vzz comes out as −106 (asymmetry 0.00) at Pu. That isn't given as a value, since the f shell may be partly filled, and this calculation can't be relied on for which of its orbitals are filled.", "By Löwdin's projections, O1's p orbital along the axis of Vzz holds 1.47 electrons, and the two across it 1.62 each on average; O2's p orbital along the axis of Vzz holds 1.43 electrons, and the two across it 1.55 each on average. These counts move charge from anions to cations, so they compare only between sites with like neighbours, and to about 0.03 electron. In our tests an imbalance of under 0.2 electron followed the gradient poorly."]}, "run_times": {"this_property": ["r²SCAN+rVV10 single point with electric field gradients (8 atoms, 192 k-points): 33 s on 4 vCPUs (Intel Xeon).", "r²SCAN+rVV10 single point (8 atoms, 192 k-points): 36 s on 4 vCPUs (Intel Xeon).", "Together these used 4.6 vCPU-minutes."]}}